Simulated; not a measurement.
{"formula": "La3Cu2Al7", "space_group": "R-3m", "property": "plasma frequency and Fermi velocity", "method": {"name": "r²SCAN", "program": "The DFT code and BoltzTraP2 26.3.1", "known_error": "In our tests on 28 metals, its plasma frequencies missed the measured ones by 13% in the median and were mostly too high, most of all in the magnets Fe and FeSn, at 1.7 and 2.6 times the measured."}, "notes": ["BoltzTraP2 interpolated the bands from 264 irreducible k-points. The sums over the Fermi surface are at 300 K, without spin–orbit coupling. The plasma frequency is Drude's, unscreened. All electrons are taken to have one mean free path λ, which isn't calculated. Correlations that make electrons heavier are left out."], "structure": {"cell": {"a": 5.638, "c": 26.174}, "sites": [["La", "3a", 0, 0, 0], ["La", "6c", 0, 0, 0.1428], ["Cu", "6c", 0, 0, 0.3357], ["Al", "3b", 0, 0, 0.5], ["Al", "18h", 0.1639, 0.8361, 0.2572]], "relaxed_in": "r²SCAN", "starting_structure": "a calculated one from the Open Quantum Materials Database"}, "values": {"plasma_frequency_eV": 3.48, "rms_fermi_velocity_1e5_m_per_s": 4.4, "resistivity_times_mean_free_path_1e-16_ohm_m2": 20.5, "lowest_plasma_frequency_eV": 3.09, "highest_plasma_frequency_eV": 3.66, "resistivity_times_mean_free_path_along_best_axis_1e-16_ohm_m2": 18.4, "resistivity_times_mean_free_path_along_worst_axis_1e-16_ohm_m2": 26.2}, "ground_state": {"method": "r²SCAN", "program": "dft", "energy_above_hull_meV_per_atom": 0, "magnetic_order": "none"}, "notes_on_the_results": {"notes": ["The plasma frequency is 3.66 eV in the ab plane and 3.09 along c, with a root mean square of 3.48. On their own k-mesh, these sums have 0.48 states per eV and atom at the Fermi level.", "The resistivity times λ is 18.4 × 10⁻¹⁶ Ω m² in the ab plane and 26.2 along c, with a harmonic mean of 20.5."]}, "run_times": {"this_property": ["r²SCAN single point with band energies (12 atoms, 196 k-points, bands at 40 k-points): 18 s on 4 vCPUs (AMD EPYC).", "r²SCAN single point with band energies, 4 runs (12 atoms, 196 k-points): from 9 s (bands at 98 k-points) to 26 s (bands at 320 k-points) on 16 vCPUs (AMD EPYC), summing to 64 s.", "BoltzTraP2, band interpolation and Boltzmann transport, 3 runs (12 atoms, 6 bands): from 5 s (40 irreducible k-points) to 6 s (264 irreducible k-points) on 4 vCPUs (AMD EPYC), summing to 16 s.", "Together these used 19 vCPU-minutes."]}}